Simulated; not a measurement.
{"formula": "Tl2NiCrF6", "space_group": "I4/mmm", "property": "altermagnetism and spin splitting", "method": {"name": "r²SCAN+U (U = 2.4 eV on Ni and 1 eV on Cr)", "program": "dft", "known_error": "Its classing of a given order agreed with a second analysis for all 137 antiferromagnets in our tests, so it is as sure as the calculated order and structure."}, "notes": ["The values leave out spin–orbit coupling.", "The remaining notes are on the crystal's structure and ground state.", "In our tests on five chlorides and bromides, the gap in r²SCAN with a U was up to 1.5 eV too narrow. We have tested no fluoride, whose gap may be several eV too narrow.", "r²SCAN+U can choose the wrong magnetic order, or give one to a crystal that really has none."], "caution": "The crystal's structure or ground state is in some doubt; see the notes after the results.", "values": {"is_altermagnet": false, "largest_spin_moment_within_a_sphere_μB": 3.12}, "structure": {"cell": {"a": 5.95, "c": 8.084}, "sites": [["Tl", "4d", 0, 0.5, 0.25], ["Ni", "2a", 0, 0, 0], ["Cr", "2b", 0, 0, 0.5], ["F", "4e", 0, 0, 0.2547], ["F", "8h", 0.2408, 0.2408, 0]], "relaxed_in": "r²SCAN+U (U = 2.4 eV on Ni and 1 eV on Cr)", "starting_structure": "a calculated one from the Alexandria database"}, "ground_state": {"method": "r²SCAN+U", "program": "dft", "energy_above_hull_meV_per_atom": 87, "magnetic_order": "antiferromagnetic"}, "notes_on_the_results": {"notes": ["In the calculated order, spins are parallel out to 4.04 Å, and opposed in all of the Cr–Ni pairs at 4.21 Å and in all of the Cr–Cr pairs at 5.83 Å. The real crystal's pattern can be another.", "It isn't an altermagnet, since a translation takes one spin's atoms to the other's, which makes the two spins' bands the same at every k-point. None of the orders that were searched is one.", "The remaining notes are on the crystal's structure and ground state.", "The lowest calculated mixture of competing phases rests on the fitted energy of Ni, with which that metal's compounds are usually off by 0.1 eV for each of its atoms, and seldom by over 0.3. Alloys and other metal-rich compounds of Ni are left out in r²SCAN+U, and one of them might lower the mixture."]}}